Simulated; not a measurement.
{"formula": "La2Pd3P", "space_group": "Fmmm", "property": "orbital make-up of the electronic states", "method": {"name": "r²SCAN, with Löwdin's projections of the states", "program": "our DFT code", "known_error": "In our tests on 61 crystals, our DFT code and VASP agreed within 0.05 eV on a centre and 1 point on a share nine times in ten, but another choice of orbitals often changes a share by 10 to 60% of itself, and typically moves a centre by 0.1 eV, or by 0.3 for an early metal's d and 0.7 for a metal's p."}, "notes": ["Our DFT code projects the states on free atoms' orbitals, made orthogonal by Löwdin's method, and our own script averages over energy, so counts and shares are approximate.", "A shell's centre is the mean energy of the middle 80% of its filled states, over all its element's atoms, and its marks are the means around their 10% and 90% points. Its count includes its share of the bonds, so a formally empty shell has one too.", "Energies are from the Fermi level, and states are counted down to −12 eV, or −17 for La 5d and P 3p. A shell may have gaps between its marks, so its centre is a mean and needn't be a level. Weight in a distant band can pull a mark far out, and the centre too.", "Densities of states are of both spins, and are converged to about 5%, except beside narrow peaks and in dips. Those at the Fermi level are averaged over about 0.1 eV, so beside a steep edge they take in its tail.", "The rest of the states lies in shells that aren't named, such as most elements' outer s, or in no orbital, as between the atoms. Most metals' empty p shells aren't projected on, so their neighbours' counts and shares take in part of that weight.", "The d shell of La is wide enough to take in part of the neighbours' states, so its weight in the filled states and at the Fermi level can be too high.", "The f shell of La is empty in the free atom, so its count is mixed in from other states, and its weight in the filled states and at the Fermi level depends much on the projection."], "structure": {"cell": {"a": 7.894, "b": 8.712, "c": 15.327}, "sites": [["La", "8f", 0.25, 0.25, 0.25], ["La", "8g", 0.2486, 0, 0], ["Pd", "8i", 0, 0, 0.1776], ["Pd", "16m", 0, 0.2365, 0.4126], ["P", "8i", 0, 0, 0.3338]], "relaxed_in": "r²SCAN", "starting_structure": "a calculated one from the Alexandria database"}, "values": {"filled_shells": {"La 5d": {"electrons_per_atom": 1.9, "centre_eV": -2.6, "lower_mark_eV": -5.7, "upper_mark_eV": -0.5}, "La 4f": {"electrons_per_atom": 0.2, "centre_eV": -2.06, "lower_mark_eV": -4.3, "upper_mark_eV": -0.4}, "Pd 4d": {"electrons_per_atom": 9.3, "centre_eV": -3.14, "lower_mark_eV": -4.5, "upper_mark_eV": -1.7}, "P 3p": {"electrons_per_atom": 3.7, "centre_eV": -3.3, "lower_mark_eV": -5.2, "upper_mark_eV": -0.6}}, "states_at_the_fermi_level_per_eV_per_atom": 0.33, "mean_states_per_eV_per_atom_in_ranges_from_the_fermi_level": {"−1.5 to 0 eV": 0.62, "−0.3 to 0 eV": 0.37, "0 to 0.3 eV": 0.38, "0 to 1.5 eV": 0.63}, "shares_at_the_fermi_level_percent": {"La 5d": 41, "Pd 4d": 21, "P 3p": 13, "La 4f": 5, "the rest": 20}, "states_at_the_fermi_level_per_eV_per_atom_of_its_element": {"La 5d": 0.4, "La 4f": 0.048, "Pd 4d": 0.14, "P 3p": 0.25}}, "ground_state": {"method": "r²SCAN", "program": "our DFT code", "energy_above_hull_meV_per_atom": 83, "magnetic_order": "none"}, "notes_on_the_results": {"notes": ["Within 1.5 eV of the Fermi level the density of states, per eV and atom and averaged over about 0.1 eV, is highest (0.89) at −0.95 eV. It stays above half of that from −1.48 to −0.33 eV. Within 1.5 eV of the Fermi level it is lowest (0.31) at −0.05 eV."]}, "run_times": {"this_property": ["Our DFT code, r²SCAN single point with density of states (12 atoms, 7×7×7 k-mesh, 12×12×12 k-mesh for the density of states): 32 s on 16 vCPUs (AMD EPYC)."]}}